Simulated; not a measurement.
{"defect": "a vacancy of O", "place": "6.1 Å from the electrode's outer plane at interface 1, in the amorphous HfO₂", "stack": "amorphous HfO₂ between Ti₃AlC(001) electrodes", "series": ["A vacancy of O, in a stack of amorphous HfO₂ between Ti₃AlC(001) electrodes, by its depth"], "model": "The clean cell has 285 atoms and an area of 139 Å², with sides of 11.8 and 11.8 Å. It repeats the electrode and the oxide with no vacuum, so it's a shorted capacitor with two interfaces, whose outer planes of metal are 18.5 Å apart. The electrode is 5 atomic planes of cubic antiperovskite Ti₃AlC(001), ending in its planes of Ti and Al, as a stand-in for TiAlC. It has r²SCAN's lattice. The oxide has its exact formula, with no further oxygen for the electrode. So thin a glass lies partly in layers along the electrodes. The learned potential PET-MAD melted the oxide and cooled it over 19 ps to its bulk's density, with springs that kept the electrode whole and the layers from mixing. r²SCAN took the lowest of 3 such stacks, tried 14 local disturbances on it (none of the last round lowered it by over 0.06 eV), and relaxed its atoms and period. It is one model, and a real interface has many structures. A barrier comes from a straight line through the oxide's inner potentials, extended towards the metal, though in a glass they can bend. ", "method": "Plane-wave PAW DFT, with waves that fade out about a cutoff of 510 eV and end at 561, a shifted 2×2×1 k-mesh and 0.2 eV of Gaussian smearing, extrapolated to none. The meta-GGA r²SCAN and the screened hybrid HSE06 each relaxed all the atoms, and the meta-GGA LAK is a single point on r²SCAN's structures. Each functional's last run had a search for lower electronic states, and a free spin unless a note says otherwise. A hybrid gives the oxide the widest gap of these, and is the least suited to the metal. The learned potential PET-MAD relaxed 8 starts at this site. r²SCAN relaxed 2 of the resulting forms and the unrelaxed site, and then the lowest with its ions moved as for a higher and a lower charge. HSE06 began from r²SCAN's lowest, from any near rival of another charge, from the unrelaxed site, and with those moves if a level lay near the Fermi level. Before r²SCAN's lowest form was chosen, another learned potential relaxed 64 distortions of the best so far, and r²SCAN relaxed 1 of the new forms that it gave. The lattice is the clean stack's. Every formation energy includes r²SCAN's step to a 4×4×1 mesh, which is −0.00 eV. The oxide's band edges are its bulk's in the same functional, lined up by the potential at its inner atoms. A glass's lie in the tails of its bands. The cell is neutral, so any charge on the defect comes from the electrodes, whose Fermi level sets it. Every value is for this cell's 7.2 × 10¹³ defects per cm², with no correction to a lone defect. Inside the oxide that density favours smaller charges, lowers a positive defect's levels and raises a negative one's. No value has vibrations or temperature.", "known_errors": "Against 10 measured barriers for electrons, in stacks with stoichiometric interfaces, HSE06 was 1.34 eV off on average (42% of their size), mostly too low. That failed our check, as it did no better between like cases than predicting no change. Against 8 measured barriers for electrons, in stacks with oxidised interfaces, HSE06 was 0.80 eV off on average (25% of their size), mostly too low. That failed our check, as it did no better between like cases than predicting no change. A defect's shift of the barrier had the measured sign in 9 of 9 cases in HSE06, as a median over sites, though 7 of those medians were under 0.1 eV. No formation energy or size of a shift was checked. Where this model's barriers differ from a real gate's, a defect inside the oxide can take another charge there, and its energy differs by about its charge times that. In r²SCAN, doubling the cell's area (at one k-point) lowered the formation energies of charged defects inside the oxide by 0.07 to 0.21 eV in HfO₂ (four cases, averaging 3.5% of their mean size) and by 0.4 to 0.5 eV in SiO₂ (three, 23%). It moved two in amorphous Al₂O₃ by −0.1 and +0.7 eV, the second of which had rebuilt the small cell's glass, and two at an interface by up to 0.06 eV. A harder search, from other random starts, agreed within 0.02 eV in 22 of 23 sampled cases, and lowered one O vacancy in a glass by 1.4 eV (23%). Both used only PET-MAD. Further starts from another learned potential lowered 5 of 50 cases by over 0.1 eV, by a median of 0.4 eV (19%) and up to 4.8, and the method says whether this case had those. No search annealed, so a lower form can still be missed, above all in a glass.", "notes": ["In r²SCAN the oxide's inner atoms hold a little charge at the Fermi level, in the tails of the electrode's states or in states of their own.", "With a free spin HSE06 makes a false magnet of this electrode (0.10 μB on its average atom), which its values here include."], "conventions": "A formation energy exchanges atoms with O₂ molecules. Edges and peaks count from the Fermi level, and the near atoms' places from the defect, with z rising through the oxide from interface 1 to 2. The barrier runs from the Fermi level to the oxide's conduction edge, and HSE06's is for its own relaxed stack. The bands' shift fades towards a far electrode because the two are shorted. A peak is one in the density of Kohn–Sham states on the oxide's atoms near the defect, between −5 and +2.8 eV, and isn't a charge transition level. An orbital of both spins that lay wholly on those atoms would count as two states. The defect's charge state counts from the clean site, and is inferred from the count of electrons, the spin and the electrode's gain of Bader electrons, where those agree. Other charge states are given if they were found within 0.7 eV in r²SCAN, or 0.35 in HSE06. The electrode's gain is a tenth to four fifths of the charge, since the oxide's polarisation offsets part of it, and its outer layer can take part. The energy of moving this site's O atom elsewhere is the vacancy's formation energy plus that of the O in its new place, in a separate cell with r²SCAN's structure, so the two don't interact. A negative scavenging energy means that the electrode's interior would take it. An O that is added at the interface often takes another's site and pushes that one along it or into the oxide, so its energy depends on this model's structure.", "the_site_in_the_clean_stack_in_r²SCAN": [{"atom": "O245", "bonds_angstrom": ["Hf 1.99", "Hf 2.09", "Hf 2.16"], "bader_charge": -1.34}], "formation_energy_eV": {"HSE06": 6.31, "LAK": 6.44, "r²SCAN": 6.54}, "inferred_charge_state": {"HSE06": "0", "LAK": "0", "r²SCAN": "0"}, "scavenging_energies_eV": {"between the electrode's inner atoms": {"HSE06": 2.09, "LAK": 2.37, "r²SCAN": 2.18}, "in a vacancy of C that the electrode already has": {"HSE06": 0.73, "LAK": 0.98, "r²SCAN": 0.68}}, "moving_its_O_to_the_nearer_interface_eV": {"HSE06": 1.59, "LAK": 1.73, "r²SCAN": 1.62}, "electron_barrier_of_the_clean_interface_eV": {"HSE06": 1.23, "LAK": 0.94, "r²SCAN": 0.91}, "agreement_of_the_functionals": {"formation_energy": "the same sign in all, with a spread of 0.23 eV, or 4% of its mean size"}, "relaxed_structure": {"HSE06": {"bonds_angstrom": {"Hf107": {"O236": 2.0, "O184": 2.05, "O182": 2.15, "O123": 2.15, "O250": 2.24}, "Hf239": {"O117": 1.98, "O270": 1.99, "O190": 2.09, "O164": 2.24, "O201": 2.29, "O182": 2.4}, "Hf111": {"O106": 2.0, "O247": 2.0, "O201": 2.01, "O263": 2.07, "O259": 2.19, "O164": 2.76}}, "distances_across_the_vacancy_angstrom": {"Hf239–Hf111": {"now": 3.18, "clean": 3.22}, "Hf107–Hf239": {"now": 3.43, "clean": 3.56}, "Hf107–Hf111": {"now": 3.72, "clean": 3.82}}, "largest_move_of_a_host_atom_angstrom": {"within 5 Å": 0.14, "beyond": 0.18}, "near_atoms_angstrom": {"Hf107": [0.98, -0.15, 1.61], "Hf239": [-1.66, -1.17, -0.31], "Hf111": [-0.64, 1.71, -1.17], "O182": [-0.95, -1.0, 1.98], "O263": [1.38, 1.38, -1.5], "O201": [-1.4, 0.14, -2.16], "O184": [0.05, 1.55, 2.27], "O164": [-2.77, 0.69, 0.26], "O236": [2.46, 1.12, 1.11], "O117": [-0.76, -2.26, -1.7], "Hf279": [-1.96, 0.94, 2.08], "O247": [-0.91, 2.87, 0.44], "O222": [1.66, -2.89, -0.27], "O123": [1.59, -2.07, 2.35], "Hf170": [-0.22, -0.98, -3.46], "Hf148": [3.24, 1.5, -0.71], "O276": [3.36, -0.43, -1.43], "O270": [-3.35, -1.24, -1.37], "O190": [-2.71, -2.72, 0.63], "O250": [0.87, -0.19, 3.85], "O106": [0.01, 3.2, -2.32], "O259": [-2.43, 2.9, -1.58]}}, "r²SCAN": {"bonds_angstrom": {"Hf107": {"O236": 2.03, "O184": 2.04, "O182": 2.17, "O263": 2.17, "O123": 2.38, "O250": 2.63}, "Hf239": {"O270": 1.97, "O117": 1.98, "O190": 2.08, "O164": 2.31, "O201": 2.32, "O182": 2.35}, "Hf111": {"O247": 2.01, "O201": 2.02, "O106": 2.02, "O263": 2.07, "O259": 2.22, "O164": 2.6}}, "distances_across_the_vacancy_angstrom": {"Hf239–Hf111": {"now": 3.1, "clean": 3.23}, "Hf107–Hf239": {"now": 3.27, "clean": 3.54}, "Hf107–Hf111": {"now": 3.27, "clean": 3.81}}, "new_bonds_between_host_atoms_angstrom": {"Hf107–O263": 2.17}, "broken_bonds_angstrom": {"Hf148–O230": 3.0, "Hf207–O263": 3.3}, "largest_move_of_a_host_atom_angstrom": {"within 5 Å": 1.04, "beyond": 0.33}}}, "other_minima_without_the_electronic_search": {"HSE06": [{"eV_higher": 0.07}, {"eV_higher": 0.53, "spin_in_the_oxide_muB": 1.0}], "r²SCAN": [{"eV_higher": 1.18}]}, "electrons": {"HSE06": {"oxide_edges_nearest_the_defect_in_the_clean_stack_eV": {"valence": -4.42, "conduction": 1.14}, "those_edges_as_the_layer_of_defects_shifts_them_eV": {"valence": -4.43, "conduction": 1.12}, "peaks_that_it_adds_in_that_gap": [{"eV": -1.43, "state": "filled", "states_on_the_near_atoms": 1.7, "mostly_on": ["Hf107", "Hf239", "Hf111"]}, {"eV": 0.86, "state": "empty", "states_on_the_near_atoms": 1.4, "mostly_on": ["Hf107", "Hf239", "Hf279"]}], "bader_electrons_gained_by_the_electrode": 0.09, "bader_charges": {"Hf107": 2.11, "Hf239": 2.32, "Hf111": 2.56}, "their_changes_from_the_clean_stack": {"Hf107": -0.62, "Hf239": -0.42, "Hf111": -0.19}, "spin_on_the_near_atoms_muB": 0.03, "shift_of_the_oxide's_bands_eV_by_distance_from_that_interface": {"4 Å": -0.01, "7 Å": -0.02, "10 Å": -0.02, "12 Å": -0.01, "15 Å": -0.01}}, "LAK": {"oxide_edges_nearest_the_defect_in_the_clean_stack_eV": {"valence": -3.73, "conduction": 0.85}, "those_edges_as_the_layer_of_defects_shifts_them_eV": {"valence": -3.7, "conduction": 0.88}, "peaks_that_it_adds_in_that_gap": [{"eV": -1.15, "state": "filled", "states_on_the_near_atoms": 1.8, "mostly_on": ["Hf107", "Hf239", "Hf111"]}, {"eV": 0.64, "state": "empty", "states_on_the_near_atoms": 1.5, "mostly_on": ["Hf107", "Hf239", "Hf279"]}], "bader_electrons_gained_by_the_electrode": 0.05, "bader_charges": {"Hf107": 2.09, "Hf239": 2.36, "Hf111": 2.54}, "their_changes_from_the_clean_stack": {"Hf107": -0.64, "Hf239": -0.38, "Hf111": -0.21}, "spin_on_the_near_atoms_muB": 0.02, "shift_of_the_oxide's_bands_eV_by_distance_from_that_interface": {"4 Å": -0.01, "7 Å": 0.06, "10 Å": 0.1, "12 Å": 0.09, "15 Å": 0.04}}, "r²SCAN": {"oxide_edges_nearest_the_defect_in_the_clean_stack_eV": {"valence": -3.62, "conduction": 0.82}, "those_edges_as_the_layer_of_defects_shifts_them_eV": {"valence": -3.59, "conduction": 0.85}, "peaks_that_it_adds_in_that_gap": [{"eV": -1.04, "state": "filled", "states_on_the_near_atoms": 1.8, "mostly_on": ["Hf107", "Hf239", "Hf111"]}, {"eV": 0.61, "state": "empty", "states_on_the_near_atoms": 1.5, "mostly_on": ["Hf107", "Hf239", "Hf279"]}], "bader_electrons_gained_by_the_electrode": 0.05, "bader_charges": {"Hf107": 2.11, "Hf239": 2.31, "Hf111": 2.47}, "their_changes_from_the_clean_stack": {"Hf107": -0.57, "Hf239": -0.38, "Hf111": -0.23}, "spin_on_the_near_atoms_muB": 0.01, "shift_of_the_oxide's_bands_eV_by_distance_from_that_interface": {"4 Å": -0.01, "7 Å": 0.06, "10 Å": 0.1, "12 Å": 0.08, "15 Å": 0.03}}}, "run_times": ["search of the defect's forms with the learned potential PET-MAD, 5 runs (284 to 286 atoms): 180 to 466 s each on 16 vCPUs (AMD EPYC, Intel Xeon).", "relaxation with r²SCAN (285 atoms): 162 s on 16 vCPUs (AMD EPYC).", "single point with r²SCAN, 8 runs (284 to 286 atoms): 2,175 to 4,754 s each on 32 vCPUs (AMD EPYC, Intel Xeon).", "relaxation with r²SCAN, 22 runs (284 to 286 atoms): 930 to 3,264 s each on 32 vCPUs (AMD EPYC, Intel Xeon).", "relaxations with a learned potential, and not DFT, 5 runs (284 to 286 atoms): 6 to 14 s each on one shared H100.", "single point with r²SCAN, 6 runs (284 to 286 atoms): 103 to 148 s each on one H200.", "single point with HSE06, 10 runs (284 to 286 atoms): 103 to 978 s each on one H200.", "relaxation with HSE06, 7 runs (284 to 285 atoms): 194 to 276 s each on one H200.", "single point with LAK, 7 runs (284 to 286 atoms): 2,694 to 4,637 s each on 32 vCPUs (AMD EPYC, Intel Xeon).", "survey of an interstitial's places with the learned potential PET-MAD, 2 runs (286 atoms): 98 to 179 s each on 16 vCPUs (AMD EPYC, Intel Xeon).", "single point with PBEsol, 5 runs (284 to 286 atoms): 959 to 1,430 s each on 32 vCPUs (AMD EPYC, Intel Xeon)."]}